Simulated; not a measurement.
{"formula": "Fe2CoSi", "space_group": "F-43m", "property": "relaxed structure and ground state", "method": {"name": "vdW-DF3-opt2", "program": "VASP 6.6.1", "in_general": "The crystal is relaxed with density functional theory in VASP, a plane-wave PAW code, using vdW-DF3-opt2, a nonlocal van der Waals functional, with spin. DFT starts from a learned potential's guess (PET-MAD or PET-OMat) where that lies near the starting structure, and from the starting structure too where the guess goes far. A few collinear magnetic orders are tried wherever a moment survives, and the relaxation keeps the starting symmetry unless such an order lowers it. All this is at 0 K, for perfectly ordered crystals, without zero-point energy, spin–orbit coupling or a Hubbard U. VASP gives the energies, forces and stresses, and our own optimiser moves the atoms and the cell, with the stress corrected for the finite cutoff.", "caveats": ["This functional's exchange is a GGA's, which makes a magnetic insulator's gap far too narrow, or closes it. In our test rev-vdW-DF2 gave NiCl₂ 1.0 eV, where HSE06 gave 4.2."]}, "notes": ["This functional's exchange is a GGA's, which makes a magnetic insulator's gap far too narrow, or closes it. In our test rev-vdW-DF2 gave NiCl₂ 1.0 eV, where HSE06 gave 4.2."], "structure": {"cell": {"a": 5.567}, "sites": [["Fe", "4a", 0, 0, 0], ["Fe", "4c", 0.25, 0.25, 0.25], ["Co", "4b", 0.5, 0.5, 0.5], ["Si", "4d", 0.75, 0.75, 0.75]], "relaxed_in": "vdW-DF3-opt2", "starting_structure": "a calculated one from the Materials Project", "before_relaxation": {"space_group": "F-43m", "cell": {"a": 5.559}, "sites": [["Fe", "4a", 0, 0, 0], ["Fe", "4c", 0.25, 0.25, 0.25], ["Co", "4b", 0.5, 0.5, 0.5], ["Si", "4d", 0.75, 0.75, 0.75]]}}, "values": {"volume_Å3_per_atom": 10.78, "density_g_per_cm3": 7.65, "formation_energy_eV_per_atom": -0.359, "band_gap_eV": 0.0, "magnetic_order": "ferromagnetic", "net_spin_moment_μB_per_formula_unit": 4.9, "largest_atomic_spin_moment_μB": 2.61}, "notes_on_the_results": {"notes": ["Relaxed Fe₂CoSi: space group F-43m, 4 atoms in the primitive cell, 10.78 Å³ per atom, 7.65 g/cm³", "Neighbours: Fe1 has 4 Fe at 2.41 Å, 4 Si at 2.41 Å and 6 Co at 2.78 Å. Fe2 has 4 Fe at 2.41 Å, 4 Co at 2.41 Å and 6 Si at 2.78 Å. Co has 10 Fe (4 at 2.41 and 6 at 2.78 Å) and 4 Si at 2.41 Å. Si has 10 Fe (4 at 2.41 and 6 at 2.78 Å) and 4 Co at 2.41 Å. The shortest Co–Co distance is 3.94 Å and Si–Si 3.94 Å.", "Formation energy: −0.359 eV per atom, from ferromagnetic bcc Fe (space group Im-3m), ferromagnetic hcp Co (space group P6_3/mmc) and Si (space group Fd-3m).", "Magnetism: ferromagnetic, with a net moment of 4.90 μB per formula unit (μ₀M = 1.325 T). The moments within atomic spheres, whose radii are about 0.4 of each atom's shortest bond and so grow with it, are Fe1 1.35, Fe2 2.61, Co 1.04, Si −0.04 μB.", "This is the lowest state found from 17 collinear starts. On the structure relaxed from parallel spins, rougher runs with fewer k-points give the states these energies in meV per Fe or Co atom, by the share of pairs that are opposed: parallel, 0; 1/4 of Fe1–Fe2 at 2.41 Å and 1/3 of Co–Fe1 at 2.78 Å (0.8 μB on Co), +101; 1/4 of Fe1–Fe2 at 2.41 Å and half of Co–Fe1 at 2.78 Å (0.6 μB on Co), +119. With each relaxed and with the full k-points, the best other state of short period lies 118 meV per Fe or Co atom higher. An order that turns over less often, as with two layers up and two down, or unevenly, as with one spin in four, lies closer to parallel spins, at +101 meV per Fe or Co atom in the rougher runs, but isn't counted as the best other state. The list leaves out further states, from +143 up.", "Band gap (vdW-DF3-opt2): none, so it is a metal. The density of states at the Fermi level, averaged over about 0.1 eV, is 0.38 per eV per atom. Its spin polarisation is 64%, in favour of the majority spin."]}, "run_times": {"this_calculation": ["The learned potential PET-OMat, first guess at the structure, which DFT may not use (4 atoms): 11 s on 4 vCPUs (AMD EPYC).", "VASP, vdW-DF3-opt2 single point, 20 runs: from 27 s (4 atoms, 5×5×5 k-mesh, spin-polarised, light settings) to 7.4 min (4 atoms, 8×8×8 k-mesh, spin-polarised, light settings) on 16 vCPUs, summing to 58 min.", "VASP, vdW-DF3-opt2 single point (16 atoms, 128 k-points, spin-polarised, light settings): 5.5 min on 32 vCPUs (AMD EPYC).", "The learned potential PET-OMat, finite-difference Hessian to precondition DFT's relaxation, 4 runs: from 9 s (8 atoms) to 14 s (4 atoms) on 4 vCPUs, summing to 42 s.", "VASP, vdW-DF3-opt2 relaxation, 5 runs (spin-polarised): from 94 s (4 atoms, 432 k-points, 3 steps) to 12 min (8 atoms, 256 k-points, 4 steps) on 16 vCPUs (AMD EPYC), summing to 32 min.", "VASP, vdW-DF3-opt2 single point with band energies (4 atoms, 14×14×14 k-mesh, bands at 108 k-points, spin-polarised): 78 s on 16 vCPUs (AMD EPYC).", "Together these used 27 vCPU-hours."]}}